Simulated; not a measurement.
{"formula": "K2Pa2USe6", "space_group": "C2/m", "property": "orbital make-up of the electronic states", "method": {"name": "r²SCAN+rVV10, with Löwdin's projections of the states", "program": "our DFT code", "known_error": "In our tests on 61 crystals, our DFT code and VASP agreed within 0.05 eV on a centre and 1 point on a share nine times in ten, but another choice of orbitals often changes a share by 10 to 60% of itself, and typically moves a centre by 0.1 eV, or by 0.3 for an early metal's d and 0.7 for a metal's p."}, "notes": ["Our DFT code projects the states on free atoms' orbitals, made orthogonal by Löwdin's method, and our own script averages over energy, so counts and shares are approximate.", "A shell's centre is the mean energy of the middle 80% of its filled states, over all its element's atoms, and its marks are the means around their 10% and 90% points. Its count includes its share of the bonds, so a formally empty shell has one too.", "Energies are from the Fermi level, and states are counted down to −12 eV, or −17 for K 3p, Pa 6d, U 6d and Se 4p. A shell may have gaps between its marks, so its centre is a mean and needn't be a level. Weight in a distant band can pull a mark far out, and the centre too.", "In reality the 5f states of Pa and U are much changed by spin–orbit coupling and by correlation, which are left out, so their figures are only a rough guide.", "Densities of states are of both spins, and are converged to about 5%, except beside narrow peaks and in dips. Those at the Fermi level are averaged over about 0.1 eV, so beside a steep edge they take in its tail.", "The empty d shell of K isn't projected on, though those of Ca, Sr and Ba are. So the other atoms' figures take in part of that weight, and can read up to about a fifth higher than they would beside one of those three.", "The rest of the states lies in shells that aren't named, such as most elements' outer s, or in no orbital, as between the atoms. Most metals' empty p shells aren't projected on, so their neighbours' counts and shares take in part of that weight.", "The d shells of Pa and U are wide enough to take in part of the neighbours' states, so their weight in the filled states and at the Fermi level can be too high.", "These states are calculated without spin–orbit coupling, which would split Se 4p.", "The remaining notes are on the crystal's structure and ground state.", "Few compounds of Pa have been made, so a missing competing phase is likelier than usual.", "A partly filled 5f shell has several states in r²SCAN, and a calculation can end in one that is up to 0.1 eV per atom above the lowest, with another gap and another ranking of the magnetic orders.", "The ground state's moments on protactinium and uranium are the spins alone, without the orbital moments that spin–orbit coupling brings. The real moments on protactinium and uranium, and their order, may be quite different, or they may vanish.", "r²SCAN puts the filled 5f levels of protactinium and uranium too high and the empty ones too low, which can close a gap, and then makes its magnetic order unreliable.", "r²SCAN+rVV10 can give a metal moments that are too large, or that the real one lacks, and can choose the wrong order."], "caution": "The crystal's structure or ground state is in some doubt; see the notes after the results.", "structure": {"cell": {"a": 7.295, "b": 12.589, "c": 8.081, "beta": 107.1}, "sites": [["K", "4g", 0, 0.1674, 0], ["Pa", "4h", 0, 0.3379, 0.5], ["U", "2c", 0, 0, 0.5], ["Se", "4i", 0.264, 0, 0.2853], ["Se", "8j", 0.2354, 0.1706, 0.7074]], "relaxed_in": "r²SCAN+rVV10", "starting_structure": "a calculated one from the Alexandria database"}, "values": {"filled_shells": {"K 3p": {"electrons_per_atom": 6.0, "centre_eV": -15.19, "lower_mark_eV": -15.3, "upper_mark_eV": -15.0}, "Pa 6d": {"electrons_per_atom": 2.4, "centre_eV": null, "lower_mark_eV": null, "upper_mark_eV": -2.0}, "Pa 5f": {"electrons_per_atom": 1.9, "centre_eV": -1.05, "lower_mark_eV": -3.4, "upper_mark_eV": -0.1}, "U 6d": {"electrons_per_atom": 2.0, "centre_eV": null, "lower_mark_eV": null, "upper_mark_eV": -2.6}, "U 5f": {"electrons_per_atom": 3.1, "centre_eV": -0.78, "lower_mark_eV": -2.6, "upper_mark_eV": -0.5}, "Se 4p": {"electrons_per_atom": 4.6, "centre_eV": -3.65, "lower_mark_eV": -4.8, "upper_mark_eV": -2.8}}, "states_at_the_fermi_level_per_eV_per_atom": 0.23, "mean_states_per_eV_per_atom_in_ranges_from_the_fermi_level": {"−1.5 to 0 eV": 0.36, "−0.3 to 0 eV": 0.6, "0 to 0.3 eV": 0.33, "0 to 1.5 eV": 1.45}, "shares_at_the_fermi_level_percent": {"Pa 5f": 59, "Pa 6d": 22, "U 6d": 5, "Se 4p": 5, "U 5f": 4, "the rest": 4}, "states_at_the_fermi_level_per_eV_per_atom_of_its_element": {"Pa 6d": 0.28, "Pa 5f": 0.74, "U 6d": 0.14, "U 5f": 0.1, "Se 4p": 0.021}}, "ground_state": {"method": "r²SCAN+rVV10", "program": "our DFT code", "energy_above_hull_meV_per_atom": 51, "magnetic_order": "ferromagnetic", "kind_of_order_is_decided_in_this_method": false}, "notes_on_the_results": {"notes": ["Part of Pa 6d lies far down, among the s bands, which pull its lower mark down to −13.3 eV, and can pull its centre too, which comes out at −4.93 eV, so neither is given as a value.", "Part of U 6d lies far down, among the s bands, which pull its lower mark down to −13.5 eV, and can pull its centre too, which comes out at −4.91 eV, so neither is given as a value.", "Within 1.5 eV of the Fermi level the density of states, per eV and atom and averaged over about 0.1 eV, is highest (3.12) at +1.40 eV. Unaveraged, it is under 0.002, as in a gap or a very light band, from about −2.51 to −0.81 eV.", "The remaining notes are on the crystal's structure and ground state.", "The magnetic order is undecided, since the lowest states are too close to rank with confidence.", "Spin–orbit coupling takes the ground state's density of states at the Fermi level from 0.23 to 0.41 per eV per atom."]}, "run_times": {"this_property": ["Our DFT code, r²SCAN+rVV10 single point with density of states (11 atoms, 180 k-points, 1,089-point k-mesh for the density of states, spin-polarised): 8.2 min on 16 vCPUs (Intel Xeon)."]}}